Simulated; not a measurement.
{"formula": "ScNiRu2Ga4", "space_group": "R-3m", "property": "optical response and colour of a metal", "method": {"name": "r²SCAN", "program": "dft", "known_error": "In our tests on 21 metals, its reflectance near 633 nm missed the measured one by 4 percentage points in the median, but by 19 to 28 in copper, TiN and AuAl₂, and in an earlier test by 38 in VN."}, "notes": ["The spectrum is that of independent particles, without local fields or spin–orbit coupling. The free electrons' damping isn't calculated, but taken as 0.1 eV. The transitions between bands are smeared by 0.1 eV, and their lifetimes, which would smooth peaks and dips, are left out.", "A reflectance is a flat surface's at normal incidence, and the colour is that of its mirror reflection in daylight. They and ε are means over polarisations. The film is free-standing and has that mean ε, and the sunlight is AM1.5G. The sphere is far smaller than the wavelength, and a value for a range is a mean over photon energy.", "The lowest plasmon is taken as the first energy at which ε₁ rises through zero with an ε₂ under 2, or under 5 if that zero is sharp. The strongest peak of energy loss can lie far higher. Over 8 eV ε₁ often grazes zero, so the plasmon can be many eV wide, and another zero could have counted. Its energy hasn't been tested against measurement."], "structure": {"cell": {"a": 4.191, "c": 23.009}, "sites": [["Sc", "3a", 0, 0, 0], ["Ni", "3b", 0, 0, 0.5], ["Ru", "6c", 0, 0, 0.2418], ["Ga", "6c", 0, 0, 0.1308], ["Ga", "6c", 0, 0, 0.3923]], "relaxed_in": "r²SCAN", "starting_structure": "a calculated one from the Alexandria database"}, "values": {"unscreened_plasma_energy_of_free_electrons_eV": 3.31, "least_unscreened_plasma_energy_over_polarisations_eV": 2.47, "polarisation_of_plasmon_and_onset": "across c", "lowest_plasmon_eV": 18.05, "interband_onset_eV": null, "reflectance_percent": {"450 nm": 57, "550 nm": 56, "633 nm": 56, "650 nm": 58}, "permittivity_at_633_nm": {"ε1": -1.9, "ε2": 22}, "interband_ε2": {"0.5 eV": 76, "0.75 eV": 43, "1 eV": 35, "1.25 eV": 30, "1.5 eV": 30, "2 eV": 21, "3 eV": 10, "5 eV": 7.8}, "plasmonic_quality_−ε1/ε2_at_633_nm": 0.09, "colour_CIELAB": {"L*": 80, "a*": -1, "b*": 0, "C*": 1}, "sunlight_absorbed_by_an_opaque_piece_percent": 41, "daylight_through_a_10_nm_film_percent": 21, "width_of_hyperbolic_range_eV": 0.0, "absorption_of_a_small_sphere_in_water_um2_per_um3": {"400 to 700 nm": 16, "700 to 1350 nm": 4.5}, "mean_interband_ε2_from_800_to_2500_nm": 39}, "ground_state": {"method": "r²SCAN", "program": "dft", "energy_above_hull_meV_per_atom": 110, "magnetic_order": "none"}, "notes_on_the_results": {"notes": ["The free electrons' plasma energy is 3.31 eV (3.7 across c and 2.5 along c). The plasmon is given for light polarised across c, where the crystal conducts best. That polarisation's ε₁ first rises through zero at 1.34 eV, but with an ε₂ of 28 that is too damped to count as a plasmon. The lowest zero that is sharp, or has little loss, is the plasmon at 18.05 eV.", "Up to 8 eV, the mean ε₂ of the transitions between bands has a local peak of 11 at 7.0 eV. For light polarised across c, the ε₂ of the transitions between bands is already over 1 at 0.3 eV, the lowest energy that is looked at, so no onset is given. A clear window, in which it stays under 1 just above the plasmon, is looked for only where the plasmon lies under 5 eV.", "At 633 nm, depending on the polarisation, it reflects 54% across c and 61% along c, a contrast of 6 points by the unrounded values.", "The absorption of a small sphere of it in water has no strong, clear peak between 0.5 and 5 eV, but rises to 56 μm² per μm³ by 5 eV. The sphere's plasmon needs ε₁ near −3.5 and a small ε₂.", "From 3.21 eV to 4.06 eV, ε₁ is negative for one polarisation and positive for another, and that is the widest of several such stretches. But to count as hyperbolic it has to be larger in size than ε₂ in both, and no such range is 0.05 eV wide. Within that stretch it comes nearest at 3.50 eV, where ε is −1.2 + 9.6i across c and 0.99 + 8.1i along c."]}, "run_times": {"this_property": ["r²SCAN single point with independent-particle optics (8 atoms, 578 k-points, 289-point k-mesh for the optics, 114 bands, k·p interpolation between the k-points): 1.7 min on 4 vCPUs (Intel Xeon)."]}}